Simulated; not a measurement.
{"formula": "MgCoO3", "space_group": "P-1", "property": "altermagnetism and spin splitting", "method": {"name": "r²SCAN+U (U = 2.3 eV on Co)", "program": "dft", "known_error": "Its classing of a given order agreed with a second analysis for all 137 antiferromagnets in our tests, so it is as sure as the calculated order and structure."}, "notes": ["The remaining notes are on the crystal's structure and ground state.", "In our tests on oxides, the gap in r²SCAN with a U missed measured ones by 0.5 eV on average, and was about as often too wide as too narrow.", "r²SCAN+U can choose the wrong magnetic order, or give one to a crystal that really has none.", "With a U, an order of the d orbitals can distort a crystal far more than it really does."], "caution": "The crystal's structure or ground state is in some doubt; see the notes after the results.", "structure": {"cell": {"a": 4.863, "b": 4.878, "c": 5.303, "alpha": 116.74, "beta": 90.5, "gamma": 119.2}, "sites": [["Mg", "2i", 0.1429, 0.2796, 0.4202], ["Co", "2i", 0.3346, 0.6831, 0.0197], ["O", "2i", 0.0643, 0.7782, 0.2311], ["O", "2i", 0.2821, 0.824, 0.7667], ["O", "2i", 0.4546, 0.513, 0.2303]], "relaxed_in": "r²SCAN+U (U = 2.3 eV on Co)", "starting_structure": "a calculated one from the Materials Project"}, "values": {"is_altermagnet": false, "largest_spin_moment_within_a_sphere_μB": 0.93}, "ground_state": {"method": "r²SCAN+U", "program": "dft", "energy_above_hull_meV_per_atom": 97, "magnetic_order": "antiferromagnetic"}, "notes_on_the_results": {"notes": ["In the calculated order, spins are opposed in all of the Co–Co pairs at 2.79 Å and in all at 2.82 Å. The real crystal's pattern can be another.", "It isn't an altermagnet, since an inversion takes one spin's atoms to the other's, which makes the two spins' bands the same at every k-point. None of the orders that were searched is one.", "The remaining notes are on the crystal's structure and ground state.", "The crystal's relaxation began in space group R-3 with 10 atoms in the primitive cell, and didn't keep that symmetry.", "Learned potentials relaxed some other structures of this formula and put them higher, and DFT didn't calculate them, so one may still be lower."]}}